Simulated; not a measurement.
{"formula": "Ca2IrPdSn4", "space_group": "Amm2", "property": "orbital make-up of the electronic states", "method": {"name": "r²SCAN, with Löwdin's projections of the states", "program": "our DFT code", "known_error": "In our tests on 61 crystals, our DFT code and VASP agreed within 0.05 eV on a centre and 1 point on a share nine times in ten, but another choice of orbitals often changes a share by 10 to 60% of itself, and typically moves a centre by 0.1 eV, or by 0.3 for an early metal's d and 0.7 for a metal's p."}, "notes": ["Our DFT code projects the states on free atoms' orbitals, made orthogonal by Löwdin's method, and our own script averages over energy, so counts and shares are approximate.", "A shell's centre is the mean energy of the middle 80% of its filled states, over all its element's atoms, and its marks are the means around their 10% and 90% points. Its count includes its share of the bonds, so a formally empty shell has one too.", "Energies are from the Fermi level, and states are counted down to −12 eV, or −17 for Sn 5s and Sn 5p. A shell may have gaps between its marks, so its centre is a mean and needn't be a level. Weight in a distant band can pull a mark far out, and the centre too.", "Densities of states are of both spins, and are converged to about 5%, except beside narrow peaks and in dips. Those at the Fermi level are averaged over about 0.1 eV, so beside a steep edge they take in its tail.", "The rest of the states lies in shells that aren't named, such as most elements' outer s, or in no orbital, as between the atoms. Most metals' empty p shells aren't projected on, so their neighbours' counts and shares take in part of that weight.", "The empty d shell of Ca is projected on for the shares, and not for the counts.", "The d shell of Ca is wide enough to take in part of the neighbours' states, so its weight at the Fermi level can be too high.", "These states are calculated without spin–orbit coupling, which would split Ir 5d and Sn 5p."], "values": {"filled_shells": {"Ir 5d": {"electrons_per_atom": 8.3, "centre_eV": -2.66, "lower_mark_eV": -4.6, "upper_mark_eV": -1.1}, "Pd 4d": {"electrons_per_atom": 9.4, "centre_eV": -3.67, "lower_mark_eV": -4.9, "upper_mark_eV": -2.4}, "Sn 5s": {"electrons_per_atom": 1.5, "centre_eV": -7.65, "lower_mark_eV": -9.9, "upper_mark_eV": -2.4}, "Sn 5p": {"electrons_per_atom": 3.0, "centre_eV": -3.19, "lower_mark_eV": -6.8, "upper_mark_eV": -0.7}}, "states_at_the_fermi_level_per_eV_per_atom": 0.37, "mean_states_per_eV_per_atom_in_ranges_from_the_fermi_level": {"−1.5 to 0 eV": 0.46, "−0.3 to 0 eV": 0.38, "0 to 0.3 eV": 0.33, "0 to 1.5 eV": 0.35}, "shares_at_the_fermi_level_percent": {"Sn 5p": 42, "Ca 3d": 17, "Ir 5d": 16, "Sn 5s": 11, "Pd 4d": 6, "the rest": 8}, "states_at_the_fermi_level_per_eV_per_atom_of_its_element": {"Ca 3d": 0.25, "Ir 5d": 0.45, "Pd 4d": 0.18, "Sn 5s": 0.082, "Sn 5p": 0.31}}, "structure": {"cell": {"a": 7.554, "b": 4.374, "c": 10.986}, "sites": [["Ca", "2a", 0, 0, 0], ["Ca", "2b", 0.5, 0, 0.1355], ["Ir", "2a", 0, 0, 0.2764], ["Pd", "2b", 0.5, 0, 0.8592], ["Sn", "4c", 0.2015, 0, 0.7129], ["Sn", "4c", 0.2936, 0, 0.4248]], "relaxed_in": "r²SCAN", "starting_structure": "a calculated one from the Open Quantum Materials Database"}, "ground_state": {"method": "r²SCAN", "program": "our DFT code", "energy_above_hull_meV_per_atom": 9, "magnetic_order": "none"}, "notes_on_the_results": {"notes": ["Within 1.5 eV of the Fermi level the density of states, per eV and atom and averaged over about 0.1 eV, is highest (0.62) at the lower end of that range. Within 1.5 eV of the Fermi level it is lowest (0.23) at +0.90 eV."]}, "run_times": {"this_property": ["Our DFT code, r²SCAN single point with density of states, 2 runs (8 atoms, 405 k-points, 2,304-point k-mesh for the density of states): 53 to 58 s each on 16 vCPUs (AMD EPYC).", "Of these, the runs added for the analysis of the shells (methods run: r²SCAN) used 15 vCPU-minutes.", "Of these, the runs added for the analysis of the Fermi level (methods run: r²SCAN) used 14 vCPU-minutes.", "A calculation may also rest on runs that weren't added for it."]}}